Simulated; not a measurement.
{"material": "amorphous SiO₂/largely crystalline HfO₂ with an oxide layer of 75% Mo and 25% V", "family": "dipole layers between amorphous silica and largely crystalline hafnia", "design": {"dopant": "V", "codopant": "Mo", "share": 75}, "added_cations_1e14_per_cm2": {"Mo": 5.44, "V": 1.81}, "method": "Learned potentials made this structure. NEP89 quenched the two films, and PET-MAD relaxed them, and then, with every mass set to 25 u, melted the middle of the stack at 5000 K, held it at 3200 K for 4.5 ps, cooled it to 1400 K in 9 ps and then to 100 K, and relaxed it. r²SCAN at 500 eV (PAW, Γ point, dipole correction) then relaxed it for up to 12 steps, towards 0.12 eV/Å. Atoms tagged 0 stayed where the potentials put them, and those tagged 2 moved as one body. The undoped stacks' and crystalline oxides' values were calculated beforehand in the DFT code, with the same PAW files. A threshold shift is the vacuum step of a blank, which is the same stack with a layer of HfO₂, less this stack's.", "check_against_measurements": "This method missed its check: for six elements, differences between mean shifts were 0.32 V off, where 0.25 was allowed and predicting no change gives 0.44. That supports a large change's direction, and not its size. The other quantities are unchecked. No measured shift was compared for Mo. No measured shift was compared for V.", "limits": "There is no silicon channel, gate metal or fixed charge, and the layer was put at the interface by hand. The potentials have no explicit long-range electrostatics. PET-MAD's energies favour large dipoles more than r²SCAN's do, so it probably exaggerates differences between layers. The slab's free faces can set its gap. The melt's height is fixed by an assumed volume for each oxide, which the added thickness mostly repeats.", "note": "This is one small glass. Its step scatters from glass to glass by 0.6 to 1.2 V, depending on the layer, so only the mean of many is a prediction. A state's shares are as the DFT code divides it among the atoms, and another division would give other shares.", "zero_of_the_shifts": "The blank only adds HfO₂ to HfO₂, which should shift nothing, yet its vacuum step lies 0.26 ± 0.05 V from that of the stack with no layer, for an unknown cause. So the zero of these shifts is unsure by about that much, and those from the blank were mostly more negative than the measured ones. This layer's mean shift is negative from the blank and positive from the stack with no layer, so the calculation doesn't show which way it moves a threshold.", "threshold_shift_of_all_cells_V": {"mean": -0.216, "standard_error": 0.086, "cells": 121, "mean_from_the_stack_with_no_layer": 0.033}, "r2SCAN": {"vacuum_step_hafnia_less_silica_eV": -1.24, "slab_gap_eV": 1.991, "highest_filled_state_shares": {"Si": 0.0, "O": 0.95, "Hf": 0.02, "Mo": 0.01, "V": 0.02}, "lowest_empty_state_shares": {"Si": 0.0, "O": 0.37, "Hf": 0.03, "Mo": 0.57, "V": 0.02}, "threshold_shift_V": -0.365, "largest_force_left_eV_per_angstrom": 0.106, "dopants": {"Mo": {"effective_coordination_number": 4.05, "oxygen_bond_angstrom": 1.795, "share_of_its_oxygens_on_Si": 0.24, "share_of_its_oxygens_on_Hf": 0.36}, "V": {"effective_coordination_number": 3.8, "oxygen_bond_angstrom": 1.72, "share_of_its_oxygens_on_Si": 0.0, "share_of_its_oxygens_on_Hf": 0.78}}, "Si_O_Si_bridges": 44, "oxygens_on_one_Si": 8, "O_O_bonds": 0}, "structure_from_the_learned_potentials": {"cell_angstrom": [10.5, 10.5, 31.0], "elements": "Si Si O O Si O O Si O Si Si Si O O O O Si Si O O O O Si O O O O O Si O Si O O O O O Si O Si O Si O O O O O O O O O Si O Si Si Si Si O Si O O O O O Si Si O O O O O O Si O Hf O Hf O O O O O O O O O Hf O Hf Hf O O O O O O Hf Hf O Hf Hf O O O O O O Hf Hf O Hf Hf Hf O O Hf O Hf O O Hf O Hf O O Hf Hf O Hf O O O O O O Hf O O O O Hf O Hf O O O O Mo O O O O O O O O V O O O Mo O Mo Mo O O V Mo O O O O O O O Mo", "tags": "0110000100011010001011010101101001010110101110000001011100011110110101012221211111212112122112121111211222211121222122222222121122211122112211111111111111111111111111111111111", "positions_angstrom": [[4.136, 7.156, 6.473], [5.978, 10.419, 13.69], [7.68, 2.668, 11.233], [8.192, 3.64, 8.791], [0.783, 10.255, 6.125], [3.46, 0.611, 9.157], [5.888, 6.121, 8.691], [3.965, 6.529, 11.733], [10.328, 5.417, 8.07], [1.398, 2.364, 6.618], [1.23, 7.497, 6.044], [3.972, 9.715, 15.753], [6.861, 0.675, 14.885], [1.045, 3.868, 6.194], [2.621, 2.947, 10.149], [9.166, 0.664, 8.99], [3.33, 0.616, 7.549], [4.938, 7.411, 9.088], [4.226, 8.155, 15.706], [4.761, 0.127, 7.01], [6.053, 1.015, 12.486], [8.931, 1.779, 16.667], [5.347, 4.935, 7.669], [2.817, 1.293, 11.956], [4.253, 4.158, 8.578], [6.586, 8.935, 13.378], [7.31, 9.97, 7.226], [2.477, 6.765, 12.31], [8.961, 6.683, 11.051], [4.71, 5.647, 6.354], [8.644, 3.589, 10.327], [0.608, 2.029, 7.999], [0.932, 1.259, 5.489], [1.068, 0.711, 10.166], [3.703, 7.352, 8.032], [4.01, 5.045, 11.079], [5.804, 9.42, 7.294], [5.154, 2.742, 10.677], [6.676, 7.356, 12.903], [8.168, 1.87, 6.844], [10.445, 1.557, 9.389], [9.794, 10.191, 6.721], [1.176, 2.379, 14.049], [6.062, 3.734, 12.958], [7.304, 4.267, 17.731], [0.265, 6.257, 5.6], [1.03, 7.616, 7.673], [5.348, 8.243, 6.226], [2.071, 10.156, 7.143], [5.714, 8.797, 8.798], [7.937, 3.423, 7.218], [10.068, 2.814, 10.333], [8.584, 0.428, 7.468], [2.573, 1.291, 10.354], [4.034, 3.764, 10.112], [1.162, 6.055, 11.653], [6.418, 3.913, 7.041], [10.377, 4.962, 6.507], [2.784, 7.264, 5.616], [4.322, 7.553, 10.544], [10.246, 6.763, 12.068], [8.678, 5.095, 10.878], [7.321, 6.054, 13.667], [0.256, 6.779, 8.838], [6.214, 2.532, 11.885], [7.623, 7.439, 11.565], [2.973, 2.084, 6.92], [9.444, 7.354, 9.62], [0.846, 8.879, 5.274], [1.281, 6.307, 10.03], [8.918, 4.305, 6.263], [6.59, 4.678, 14.184], [3.687, 0.304, 25.662], [10.307, 7.302, 24.199], [6.173, 2.053, 23.899], [8.757, 5.606, 21.603], [6.171, 5.552, 23.906], [7.502, 0.409, 21.513], [1.19, 4.486, 12.093], [9.546, 5.116, 16.498], [1.585, 4.23, 18.082], [5.848, 7.384, 18.213], [0.922, 9.05, 23.906], [2.288, 7.348, 21.817], [0.92, 5.553, 23.912], [0.816, 3.917, 19.93], [9.987, 5.578, 19.865], [2.394, 2.053, 25.291], [5.957, 0.126, 20.128], [8.936, 3.801, 25.667], [8.897, 2.058, 23.703], [7.426, 5.585, 20.029], [9.998, 0.21, 22.039], [3.65, 2.06, 23.707], [7.935, 9.586, 17.037], [10.307, 3.802, 24.196], [3.728, 2.001, 21.551], [1.236, 7.067, 18.198], [0.891, 7.304, 20.253], [8.913, 2.101, 21.625], [6.172, 9.051, 23.903], [4.503, 10.334, 14.335], [10.089, 3.915, 21.964], [3.648, 9.05, 23.71], [3.685, 3.802, 25.665], [8.894, 5.551, 23.71], [2.393, 5.551, 25.295], [6.054, 7.264, 20.375], [0.278, 1.973, 20.574], [3.413, 9.027, 21.582], [2.393, 9.051, 25.294], [6.254, 3.943, 20.62], [8.936, 0.305, 25.657], [8.934, 7.302, 25.669], [7.642, 9.051, 25.291], [1.954, 5.592, 20.255], [10.31, 0.303, 24.19], [6.495, 3.801, 25.716], [3.644, 5.551, 23.709], [7.644, 2.053, 25.287], [3.684, 7.301, 25.664], [5.06, 0.303, 24.192], [6.497, 0.304, 25.717], [1.244, 3.801, 25.723], [3.421, 5.518, 21.605], [7.642, 5.551, 25.294], [9.272, 0.65, 19.21], [4.762, 6.441, 16.46], [1.247, 0.303, 25.717], [1.244, 7.304, 25.726], [6.494, 7.303, 25.719], [1.984, 9.083, 20.045], [4.766, 0.193, 22.035], [2.156, 0.44, 21.519], [5.056, 3.802, 24.191], [8.896, 9.048, 23.709], [5.41, 2.151, 20.419], [4.772, 7.3, 22.065], [0.922, 2.054, 23.903], [5.057, 7.3, 24.193], [9.704, 3.389, 18.571], [8.563, 9.1, 21.532], [7.552, 3.878, 22.096], [4.759, 3.814, 22.144], [10.103, 9.08, 20.135], [5.128, 6.838, 12.797], [2.116, 2.949, 12.788], [2.483, 10.231, 16.222], [6.83, 1.057, 18.446], [7.508, 7.36, 21.844], [7.894, 2.719, 19.98], [3.835, 0.758, 19.418], [3.24, 2.344, 17.189], [7.754, 3.64, 14.794], [1.348, 0.651, 18.658], [8.355, 1.772, 18.486], [10.06, 7.264, 21.965], [5.496, 4.995, 15.292], [8.768, 7.006, 18.081], [3.12, 0.78, 17.75], [4.791, 8.923, 20.133], [0.734, 0.109, 20.289], [8.858, 4.983, 18.027], [9.295, 1.446, 13.882], [2.46, 3.442, 21.127], [2.204, 5.775, 17.577], [8.208, 1.893, 15.06], [3.792, 5.958, 18.168], [6.868, 7.3, 15.916], [4.931, 5.498, 20.302], [4.713, 10.423, 17.067], [7.293, 8.963, 19.845], [2.731, 5.922, 15.974], [3.469, 3.593, 13.538], [7.436, 8.009, 17.408]]}, "structure_after_r2SCAN": {"cell_angstrom": [10.5, 10.5, 31.0], "elements": "Si Si O O Si O O Si O Si Si Si O O O O Si Si O O O O Si O O O O O Si O Si O O O O O Si O Si O Si O O O O O O O O O Si O Si Si Si Si O Si O O O O O Si Si O O O O O O Si O Hf O Hf O O O O O O O O O Hf O Hf Hf O O O O O O Hf Hf O Hf Hf O O O O O O Hf Hf O Hf Hf Hf O O Hf O Hf O O Hf O Hf O O Hf Hf O Hf O O O O O O Hf O O O O Hf O Hf O O O O Mo O O O O O O O O V O O O Mo O Mo Mo O O V Mo O O O O O O O Mo", "tags": "0110000100011010001011010101101001010110101110000001011100011110110101012221211111212112122112121111211222211121222122222222121122211122112211111111111111111111111111111111111", "positions_angstrom": [[4.136, 7.156, 6.473], [6.196, 10.35, 13.727], [7.723, 2.587, 11.199], [8.192, 3.64, 8.791], [0.783, 10.255, 6.125], [3.46, 0.611, 9.157], [5.888, 6.121, 8.691], [4.018, 6.511, 11.74], [10.328, 5.417, 8.07], [1.398, 2.364, 6.618], [1.23, 7.497, 6.044], [4.446, 9.546, 15.968], [7.204, 0.64, 14.796], [1.045, 3.868, 6.194], [2.661, 2.938, 10.16], [9.166, 0.664, 8.99], [3.33, 0.616, 7.549], [4.938, 7.411, 9.088], [4.762, 7.996, 15.883], [4.761, 0.127, 7.01], [6.11, 0.91, 12.48], [9.242, 1.68, 16.66], [5.347, 4.935, 7.669], [2.794, 1.294, 11.982], [4.253, 4.158, 8.578], [6.757, 8.846, 13.423], [7.31, 9.97, 7.226], [2.52, 6.737, 12.302], [8.988, 6.643, 11.044], [4.71, 5.647, 6.354], [8.667, 3.556, 10.318], [0.608, 2.029, 7.999], [0.932, 1.259, 5.489], [1.081, 0.699, 10.161], [3.703, 7.352, 8.032], [4.084, 5.039, 11.066], [5.804, 9.42, 7.294], [5.188, 2.709, 10.707], [6.747, 7.279, 12.897], [8.168, 1.87, 6.844], [10.458, 1.54, 9.385], [9.794, 10.191, 6.721], [1.36, 2.547, 14.203], [6.189, 3.595, 13.009], [7.934, 4.269, 17.729], [0.265, 6.257, 5.6], [1.03, 7.616, 7.673], [5.348, 8.243, 6.226], [2.071, 10.156, 7.143], [5.714, 8.797, 8.798], [7.937, 3.423, 7.218], [10.1, 2.807, 10.32], [8.584, 0.428, 7.468], [2.579, 1.289, 10.37], [4.081, 3.744, 10.121], [1.197, 6.044, 11.641], [6.418, 3.913, 7.041], [10.377, 4.962, 6.507], [2.784, 7.264, 5.616], [4.35, 7.548, 10.555], [10.274, 6.734, 12.058], [8.704, 5.053, 10.886], [7.41, 5.954, 13.603], [0.256, 6.779, 8.838], [6.273, 2.436, 11.889], [7.639, 7.383, 11.53], [2.973, 2.084, 6.92], [9.447, 7.339, 9.62], [0.846, 8.879, 5.274], [1.294, 6.299, 10.019], [8.918, 4.305, 6.263], [6.842, 4.526, 14.177], [4.285, 0.084, 25.833], [10.905, 7.081, 24.37], [6.771, 1.832, 24.07], [9.358, 5.384, 21.759], [6.768, 5.331, 24.077], [8.125, 0.204, 21.673], [1.233, 4.474, 12.084], [10.29, 4.931, 16.58], [2.112, 4.025, 18.239], [6.44, 7.172, 18.354], [1.519, 8.83, 24.077], [2.911, 7.132, 21.984], [1.517, 5.332, 24.083], [1.373, 3.675, 20.094], [10.559, 5.361, 19.995], [2.992, 1.832, 25.462], [6.579, -0.093, 20.282], [9.533, 3.58, 25.838], [9.494, 1.837, 23.874], [8.009, 5.361, 20.212], [10.604, -0.007, 22.201], [4.247, 1.839, 23.878], [8.344, 9.347, 17.109], [10.904, 3.582, 24.367], [4.348, 1.777, 21.719], [1.82, 6.86, 18.402], [1.498, 7.094, 20.445], [9.464, 1.891, 21.79], [6.769, 8.831, 24.074], [4.806, 10.24, 14.529], [10.696, 3.71, 22.117], [4.245, 8.83, 23.881], [4.283, 3.581, 25.836], [9.491, 5.33, 23.881], [2.991, 5.33, 25.466], [6.672, 7.038, 20.542], [0.798, 1.743, 20.722], [4.039, 8.811, 21.739], [2.99, 8.83, 25.465], [6.855, 3.724, 20.793], [9.533, 0.084, 25.828], [9.532, 7.081, 25.84], [8.24, 8.83, 25.462], [2.51, 5.344, 20.478], [10.908, 0.082, 24.361], [7.092, 3.58, 25.887], [4.242, 5.33, 23.88], [8.242, 1.832, 25.458], [4.282, 7.08, 25.835], [5.657, 0.082, 24.363], [7.094, 0.083, 25.888], [1.842, 3.58, 25.894], [4.031, 5.302, 21.769], [8.24, 5.33, 25.465], [9.858, 0.438, 19.182], [5.271, 6.244, 16.604], [1.844, 0.082, 25.888], [1.842, 7.083, 25.897], [7.092, 7.082, 25.89], [2.588, 8.874, 20.23], [5.38, -0.04, 22.206], [2.748, 0.219, 21.733], [5.654, 3.581, 24.362], [9.494, 8.828, 23.879], [6.047, 1.921, 20.623], [5.382, 7.072, 22.229], [1.52, 1.833, 24.074], [5.654, 7.079, 24.364], [10.254, 3.161, 18.651], [9.165, 8.873, 21.708], [8.146, 3.647, 22.27], [5.342, 3.603, 22.308], [10.712, 8.894, 20.318], [5.184, 6.817, 12.805], [2.192, 2.988, 12.821], [2.991, 10.059, 16.516], [7.385, 0.884, 18.606], [8.111, 7.128, 22.027], [8.506, 2.517, 20.125], [4.434, 0.508, 19.677], [3.886, 2.18, 17.511], [8.111, 3.538, 14.654], [1.957, 0.491, 18.894], [8.928, 1.591, 18.57], [10.663, 7.037, 22.128], [5.858, 4.773, 15.398], [9.369, 6.827, 18.171], [3.708, 0.595, 18.008], [5.407, 8.689, 20.29], [1.347, -0.095, 20.517], [9.532, 4.818, 18.079], [9.7, 1.283, 13.898], [3.066, 3.146, 21.182], [2.754, 5.56, 17.761], [8.588, 1.803, 15.025], [4.366, 5.697, 18.311], [7.388, 6.995, 15.988], [5.513, 5.281, 20.454], [5.262, 10.232, 17.241], [7.909, 8.742, 20.054], [3.248, 5.761, 16.152], [3.595, 3.662, 13.433], [7.974, 7.733, 17.458]]}, "run_times": ["melt and quench of 2 cells with the learned potential PET-MAD, 64 runs (175 atoms): 3,344 to 6,126 s each on 4 vCPUs (AMD EPYC, Intel Xeon).", "r²SCAN relaxation, 128 runs (175 atoms): 108 to 1,922 s each on 16 vCPUs (AMD EPYC, Intel Xeon).", "HSE06 single point, 3 runs (175 atoms): 608 to 1,364 s each on 16 vCPUs (AMD EPYC, Intel Xeon)."]}